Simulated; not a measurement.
{"formula": "La2Pt2Cu", "space_group": "C2/m", "property": "orbital make-up of the electronic states", "method": {"name": "r²SCAN, with Löwdin's projections of the states", "program": "our DFT code", "known_error": "In our tests on 61 crystals, our DFT code and VASP agreed within 0.05 eV on a centre and 1 point on a share nine times in ten, but another choice of orbitals often changes a share by 10 to 60% of itself, and typically moves a centre by 0.1 eV, or by 0.3 for an early metal's d and 0.7 for a metal's p."}, "notes": ["Our DFT code projects the states on free atoms' orbitals, made orthogonal by Löwdin's method, and our own script averages over energy, so counts and shares are approximate.", "A shell's centre is the mean energy of the middle 80% of its filled states, over all its element's atoms, and its marks are the means around their 10% and 90% points. Its count includes its share of the bonds, so a formally empty shell has one too.", "Energies are from the Fermi level, and states are counted down to −12 eV, or −17 for La 5d. A shell may have gaps between its marks, so its centre is a mean and needn't be a level. Weight in a distant band can pull a mark far out, and the centre too.", "Densities of states are of both spins, and are converged to about 5%, except beside narrow peaks and in dips. Those at the Fermi level are averaged over about 0.1 eV, so beside a steep edge they take in its tail.", "The rest of the states lies in shells that aren't named, such as most elements' outer s, or in no orbital, as between the atoms. Most metals' empty p shells aren't projected on, so their neighbours' counts and shares take in part of that weight.", "The d shell of La is wide enough to take in part of the neighbours' states, so its weight in the filled states and at the Fermi level can be too high.", "The f shell of La is empty in the free atom, so its count is mixed in from other states, and its weight in the filled states and at the Fermi level depends much on the projection.", "These states are calculated without spin–orbit coupling, which would split Pt 5d."], "structure": {"cell": {"a": 11.114, "b": 4.265, "c": 11.093, "beta": 118.05}, "sites": [["La", "4i", 0.0892, 0, 0.3997], ["La", "4i", 0.3098, 0, 0.8574], ["Pt", "4i", 0.0565, 0, 0.9143], ["Pt", "4i", 0.3528, 0, 0.3847], ["Cu", "4i", 0.41, 0, 0.1847]], "relaxed_in": "r²SCAN", "starting_structure": "a calculated one from the Alexandria database"}, "values": {"filled_shells": {"La 5d": {"electrons_per_atom": 2.1, "centre_eV": -2.73, "lower_mark_eV": -4.9, "upper_mark_eV": -0.3}, "La 4f": {"electrons_per_atom": 0.2, "centre_eV": -2.44, "lower_mark_eV": -4.2, "upper_mark_eV": -0.3}, "Pt 5d": {"electrons_per_atom": 9.0, "centre_eV": -3.33, "lower_mark_eV": -4.5, "upper_mark_eV": -2.0}, "Cu 3d": {"electrons_per_atom": 9.7, "centre_eV": -3.05, "lower_mark_eV": -4.2, "upper_mark_eV": -2.0}}, "states_at_the_fermi_level_per_eV_per_atom": 0.53, "mean_states_per_eV_per_atom_in_ranges_from_the_fermi_level": {"−1.5 to 0 eV": 0.47, "−0.3 to 0 eV": 0.61, "0 to 0.3 eV": 0.58, "0 to 1.5 eV": 0.9}, "shares_at_the_fermi_level_percent": {"La 5d": 54, "Pt 5d": 13, "La 4f": 5, "Cu 3d": 3, "the rest": 25}, "states_at_the_fermi_level_per_eV_per_atom_of_its_element": {"La 5d": 0.71, "La 4f": 0.069, "Pt 5d": 0.17, "Cu 3d": 0.093}}, "ground_state": {"method": "r²SCAN", "program": "our DFT code", "energy_above_hull_meV_per_atom": 64, "magnetic_order": "none"}, "notes_on_the_results": {"notes": ["Within 1.5 eV of the Fermi level the density of states, per eV and atom and averaged over about 0.1 eV, is highest (1.44) at +1.45 eV. Within 1.5 eV of the Fermi level it is lowest (0.29) at −1.20 eV."]}, "run_times": {"this_property": ["Our DFT code, r²SCAN single point with density of states (10 atoms, 9×9×9 k-mesh, 17×17×17 k-mesh for the density of states): 2.3 min on 16 vCPUs (AMD EPYC)."]}}